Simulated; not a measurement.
{"formula": "Co6Ni5Rh", "space_group": "Cmmm", "property": "plasma frequency and Fermi velocity", "method": {"name": "r²SCAN", "program": "The DFT code and BoltzTraP2 26.3.1", "known_error": "In our tests on 28 metals, its plasma frequencies missed the measured ones by 13% in the median and were mostly too high, most of all in the magnets Fe and FeSn, at 1.7 and 2.6 times the measured."}, "notes": ["BoltzTraP2 interpolated the bands from 700 irreducible k-points. The sums over the Fermi surface are at 300 K, without spin–orbit coupling. The plasma frequency is Drude's, unscreened. All electrons are taken to have one mean free path λ, which isn't calculated. Correlations that make electrons heavier are left out.", "These are the figures of the magnetic order that is given, and can change much with that order.", "The remaining notes are on the crystal's structure and ground state.", "r²SCAN puts the magnetic metals Cr, Fe and Co too low in energy beside many of their compounds, so one that has been made can seem unstable, most of all where that element is among its competing phases.", "r²SCAN can give a metal moments that are too large, or that the real one lacks, and can choose the wrong order."], "caution": "The crystal's structure or ground state is in some doubt; see the notes after the results.", "values": {"plasma_frequency_eV": 5.88, "rms_fermi_velocity_1e5_m_per_s": 4.3, "resistivity_times_mean_free_path_1e-16_ohm_m2": 8.29, "lowest_plasma_frequency_eV": 5.71, "highest_plasma_frequency_eV": 6.14, "resistivity_times_mean_free_path_along_best_axis_1e-16_ohm_m2": 7.47, "resistivity_times_mean_free_path_along_worst_axis_1e-16_ohm_m2": 9.4, "spin_polarisation_of_current_percent": 56}, "structure": {"cell": {"a": 3.545, "b": 10.292, "c": 7.229}, "sites": [["Co", "4k", 0, 0, 0.2449], ["Co", "8n", 0, 0.3313, 0.2466], ["Ni", "2b", 0.5, 0, 0], ["Ni", "4i", 0, 0.1667, 0], ["Ni", "4j", 0, 0.1717, 0.5], ["Rh", "2c", 0.5, 0, 0.5]], "relaxed_in": "r²SCAN", "starting_structure": "a calculated one from the Alexandria database"}, "ground_state": {"method": "r²SCAN", "program": "dft", "energy_above_hull_meV_per_atom": 22, "magnetic_order": "ferromagnetic"}, "notes_on_the_results": {"notes": ["The plasma frequency is 6.14 eV along b, 5.79 along a and 5.71 along c, with a root mean square of 5.88.", "The resistivity times λ is 7.47 × 10⁻¹⁶ Ω m² along b, 8.23 along a and 9.40 along c, with a harmonic mean of 8.29.", "The mean plasma frequency is 5.20 eV for the majority spin and 2.75 eV for the minority spin, which add in squares. In these sums the two spins have 0.14 and 0.65 states per eV and atom, with root-mean-square velocities of 9.02 and 2.22 × 10⁵ m/s. With one relaxation time, the current's spin polarisation is 56%, in favour of the majority spin.", "The remaining notes are on the crystal's structure and ground state.", "The ground state leaves out spin–orbit coupling, which is strong on Rh, and can change or remove the moments, and with them the order and any gap."]}, "run_times": {"this_property": ["r²SCAN single point with band energies, 7 runs (12 atoms, 750 k-points, spin-polarised): from 25 s (bands at 120 k-points) to 56 s (bands at 320 k-points) on 16 vCPUs (AMD EPYC), summing to 4.4 min.", "BoltzTraP2, band interpolation and Boltzmann transport, 3 runs (12 atoms, 24 bands): from 43 s (120 irreducible k-points) to 54 s (700 irreducible k-points) on 4 vCPUs (Intel Xeon), summing to 2.5 min.", "Together these used 80 vCPU-minutes."]}}